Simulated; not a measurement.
{"title": "H₂(g) + CH₃* → H* + CH₄(g), at a surface In atom on InN(11-20)", "sort": "exchange with a surface group", "process": "epitaxy on InN from the vapour, or its doping, pretreatment or contamination", "equation": "H₂(g) + CH₃* → H* + CH₄(g)", "surface": "InN(11-20): the unreconstructed a-plane. It is clean but for the reacting site. The site is two bonded surface atoms (In and N), of which the first bears CH₃ and the second H. The step takes place at the first of those two atoms. In the equation, * marks a group on the surface.", "molecules": ["hydrogen"], "series": [{"series": "exchange with a surface group, as the crystal changes (reaction: H₂(g) + CH₃* → H* + CH₄(g); face: (11-20); cover of the other sites: none; other atom's group: H)", "what_changes": "the crystal", "here": "InN, at a surface In atom"}, {"series": "exchange with a surface group, as the reaction changes (crystal: InN; face: (11-20); cover of the other sites: none; other atom's group: H; at a surface In atom)", "what_changes": "the reaction", "here": "H₂(g) + CH₃* → H* + CH₄(g)"}, {"series": "exchange with a surface group, as the face changes (reaction: H₂(g) + CH₃* → H* + CH₄(g); crystal: InN; cover of the other sites: none; other atom's group: H; at a surface In atom)", "what_changes": "the face", "here": "(11-20)"}], "method": {"slab": "The slab has 5 atomic layers, and was built at the bulk's r²SCAN+rVV10 lattice constants. Its lowest layer is held, as is the underside's ending of H. The top's reconstruction and cover were chosen, and weren't tested against others. For this record DFT relaxed all but the 32 held atoms of the slab's 101 (In₄₀CH₂₀N₄₀), in a periodic cell of 12.25 by 11.41 Å at 90° (1.40 nm²) that is 25 Å high.", "dft": "Plane-wave PAW DFT in our DFT code, with a cutoff of 510 eV (around which the plane waves fade out), a 2×2 mesh of k-points shifted from Γ by 0.5 and 0.5 of a step, Gaussian smearing of 0.02 eV and a dipole correction. Each gas is one molecule in a box, at the same cutoff. Structures were converged on r²SCAN+rVV10's own forces, to 0.03 eV/Å unless a doubt says otherwise, by our optimiser, in which a learned potential only chooses the next point. Each energy is then a single point with a search for lower electronic states, magnetic ones included. The values in HSE06-D3(BJ), rev-vdW-DF2 and RPBE are such single points on r²SCAN+rVV10's structures, and not those methods' own minima or saddles. RPBE has no dispersion term, so can put a state that dispersion binds, as it does a large adsorbed molecule, far too high.", "search": "Paths were searched with the potential PET-MAD (PET-MAD-S 1.6, learned from r²SCAN without spin), with D3(BJ) added. From 1 choice of reacting atoms it relaxed 112 poses with the bonds half made, tried to climb from 16 of them to saddles, and drove the bonds from 10 other starts, and found 26 paths, repeats included. 3 of the lowest paths were then tried in DFT. The record gives one that runs downhill from the gas if there is one, and otherwise the lowest, preferring those without side reactions. Each saddle has a negative curvature in DFT, and was followed down on both sides. A lower path, or another reaction altogether, may exist. Any barrier between the gas and the path's start wasn't searched for in DFT.", "zero_point_terms": "They are harmonic, from the vibrations of 11 atoms at and around the reacting bonds, with all the others held. Each is for r²SCAN+rVV10's own states, and needn't suit a method whose value is between others.", "warnings": "The optimiser's points go through the program's interface for dynamics, which can warn of a trajectory's energy whenever the search jumps to an unrelated structure. A real change of electronic state at a given structure shows against its single point, and is then listed as a doubt."}, "known_errors": ["This sort of step hasn't been checked against measurements. Where 17 of our saddles' energies from the gas were set against experiments, mostly for small molecules on silicon and metals, r²SCAN+rVV10 was off by 0.38 eV on average (70% of their mean size), and too low in 16. On the same structures the error was 0.30 eV (55%) in rev-vdW-DF2, 0.28 eV (51%) in RPBE.", "In 94 random steps of this kind, a second search with two to four times the tries found a path more than 0.1 eV lower, or one with no barrier, in 6, where barriers averaged 1.0 eV. Six slower ones hadn't ended, and neither search can find a mechanism that wasn't among its routes.", "On our structures, mostly of non-metals, VASP's single points repeated 133 of r²SCAN+rVV10's barriers to 0.008 eV on average (1% of their mean size), and 159 reaction energies to 0.012 eV (1%). A finer k-mesh moved such values by under 0.01 eV on average (under 1%), and by 0.17 eV at most.", "Energies are electronic ones, extrapolated to no smearing, with no zero-point, thermal or entropy terms and no spin–orbit coupling. They hold for this slab and coverage, and the slab's size wasn't varied for this case."], "reacting_bonds": {"site_and_mechanism": "the molecule's H atom bonds to the surface group's C atom, and the rest of the molecule stays on the surface", "bonds_to_form": ["H103–C98"], "bonds_to_break": ["H102–H103", "In10–C98"], "pairs_that_the_search_drew_together": ["H102–In10"]}, "outcome": "One saddle was found on the path.", "values": [{"quantity": "barrier", "definition": "The energy of the saddle less that of the path's start.", "eV": {"r²SCAN+rVV10": 1.17, "HSE06-D3(BJ)": 1.27, "rev-vdW-DF2": 1.18, "RPBE": 1.31}, "agreement": "The slab's 3 methods with dispersion span 0.10 eV, or 9% of r²SCAN+rVV10's value.", "zero_point_term_to_add_eV": {"r²SCAN+rVV10": -0.04}}, {"quantity": "saddle's energy from the gas", "definition": "The energy of the saddle less that of the reactants apart. It's negative where the saddle lies below the gas's level.", "eV": {"r²SCAN+rVV10": 1.03, "HSE06-D3(BJ)": 1.11, "rev-vdW-DF2": 1.1, "RPBE": 1.4}, "agreement": "The slab's 3 methods with dispersion agree on the sign, and span 0.08 eV, or 8% of r²SCAN+rVV10's value. RPBE, without dispersion, has the same sign as r²SCAN+rVV10.", "zero_point_term_to_add_eV": {"r²SCAN+rVV10": 0.05}}, {"quantity": "reverse barrier", "definition": "The energy of the saddle less that of the path's end.", "eV": {"r²SCAN+rVV10": 1.32, "HSE06-D3(BJ)": 1.38, "rev-vdW-DF2": 1.28, "RPBE": 1.39}, "agreement": "The slab's 3 methods with dispersion span 0.10 eV, or 8% of r²SCAN+rVV10's value.", "zero_point_term_to_add_eV": {"r²SCAN+rVV10": -0.13}}, {"quantity": "largest rise", "definition": "Each method's own largest rise from one state to a later one, between the reactants and the products, among the states that it calculated. In r²SCAN+rVV10 it's from the path's start to the saddle.", "eV": {"r²SCAN+rVV10": 1.17, "HSE06-D3(BJ)": 1.27, "rev-vdW-DF2": 1.18, "RPBE": 1.4}, "agreement": "The slab's 3 methods with dispersion span 0.10 eV, or 9% of r²SCAN+rVV10's value.", "zero_point_term_to_add_eV": {"r²SCAN+rVV10": -0.04}}, {"quantity": "adsorption energy", "definition": "The energy of the path's start less that of the reactants apart. It's negative where the gas binds, before it reacts. Only places near the reacting sites were searched.", "eV": {"r²SCAN+rVV10": -0.14, "HSE06-D3(BJ)": -0.16, "rev-vdW-DF2": -0.08, "RPBE": 0.09}, "agreement": "The slab's 3 methods with dispersion agree on the sign, and span 0.08 eV, or 57% of r²SCAN+rVV10's value. RPBE, without dispersion, has the opposite sign to r²SCAN+rVV10.", "zero_point_term_to_add_eV": {"r²SCAN+rVV10": 0.09}}, {"quantity": "reaction energy", "definition": "The energy of the products apart less that of the reactants apart. It's negative where the step releases energy. The surface after was relaxed from this path's end, and may not be in its lowest form.", "eV": {"r²SCAN+rVV10": 0.07, "HSE06-D3(BJ)": 0.12, "rev-vdW-DF2": 0.06, "RPBE": -0.13}, "agreement": "The slab's 3 methods with dispersion agree on the sign, and span 0.06 eV. RPBE, without dispersion, has the opposite sign to r²SCAN+rVV10.", "zero_point_term_to_add_eV": {"r²SCAN+rVV10": 0.14}}, {"quantity": "reaction energy to the lowest product found", "definition": "The same equation's energy, to the lowest product of a separate search over sites and conformers, which a learned potential proposed and DFT relaxed. No path to that product was calculated. This case's series take this value. In it In10 is bonded to H102, N12, N24 and N7; H102 is bonded to In10.", "eV": {"r²SCAN+rVV10": -0.36, "HSE06-D3(BJ)": -0.36, "rev-vdW-DF2": -0.32, "RPBE": -0.52}, "agreement": "The slab's 3 methods with dispersion agree on the sign, and span 0.04 eV, or 11% of r²SCAN+rVV10's value. RPBE, without dispersion, has the same sign as r²SCAN+rVV10."}, {"quantity": "reaction energy before anything leaves", "definition": "The energy of the path's end less that of the reactants apart.", "eV": {"r²SCAN+rVV10": -0.29, "HSE06-D3(BJ)": -0.27, "rev-vdW-DF2": -0.18, "RPBE": 0.01}, "agreement": "The slab's 3 methods with dispersion agree on the sign, and span 0.11 eV, or 38% of r²SCAN+rVV10's value.", "zero_point_term_to_add_eV": {"r²SCAN+rVV10": 0.18}}, {"quantity": "desorption energy of what leaves", "definition": "The energy of the products apart less that of the path's end. It includes the surface's relaxation afterwards, and no barrier to it was searched for.", "eV": {"r²SCAN+rVV10": 0.36, "HSE06-D3(BJ)": 0.38, "rev-vdW-DF2": 0.24, "RPBE": -0.13}, "agreement": "The slab's 3 methods with dispersion agree on the sign, and span 0.14 eV, or 39% of r²SCAN+rVV10's value. RPBE, without dispersion, has the opposite sign to r²SCAN+rVV10.", "zero_point_term_to_add_eV": {"r²SCAN+rVV10": -0.04}}], "rate_constants": {"about": "log₁₀ of rates in s⁻¹ over one saddle at one site, by harmonic transition-state theory. Each takes its method's energies, and r²SCAN+rVV10's quantum vibrations of the atoms that the zero-point terms cover, with those under 50 cm⁻¹ raised to that. The spread is that of the methods with dispersion. It isn't the whole error, since tunnelling, other paths, anharmonic motion and the other atoms' entropy are left out. None is given where a barrier is too low for the theory, or from a molecule that the method binds by under 3kT. They haven't been checked against measurements, and aren't rates of growth or etching.", "tables": [{"of": "From the gas over the saddle. It's for a free site and an ideal gas at 1 Torr, and holds while adsorbed molecules mostly desorb again. None is given where they would mostly fill the site.", "rates": [{"celsius": 400, "log10_per_second": {"r²SCAN+rVV10": -4.5, "HSE06-D3(BJ)": -5.1, "rev-vdW-DF2": -5.0, "RPBE": -7.3}, "spread_in_decades": 0.6}, {"celsius": 550, "log10_per_second": {"r²SCAN+rVV10": -3.1, "HSE06-D3(BJ)": -3.6, "rev-vdW-DF2": -3.6, "RPBE": -5.4}, "spread_in_decades": 0.5}, {"celsius": 700, "log10_per_second": {"r²SCAN+rVV10": -2.1, "HSE06-D3(BJ)": -2.6, "rev-vdW-DF2": -2.5, "RPBE": -4.0}, "spread_in_decades": 0.5}]}, {"of": "Backwards from the path's end over the saddle. The molecule can desorb instead, so this doesn't rank gases by how readily they react.", "rates": [{"celsius": 400, "log10_per_second": {"r²SCAN+rVV10": 2.7, "HSE06-D3(BJ)": 2.2, "rev-vdW-DF2": 3.0, "RPBE": null}, "spread_in_decades": 0.8}, {"celsius": 550, "log10_per_second": {"r²SCAN+rVV10": 4.3, "HSE06-D3(BJ)": 3.9, "rev-vdW-DF2": null, "RPBE": null}}, {"celsius": 700, "log10_per_second": {"r²SCAN+rVV10": 5.4, "HSE06-D3(BJ)": 5.1, "rev-vdW-DF2": null, "RPBE": null}}]}]}, "states": {"about": "All of these are r²SCAN+rVV10's, unless a key names another method. An atom's number is its place in the cell, and a bonded neighbour is any atom within about 1.3 times the sum of the covalent radii, which at a saddle can be a mere contact. Energies count from the surface before the step, with any arriving gas far away. An imaginary wavenumber is from DFT's curvature along a direction that the optimiser's model gave, so its size is a lower limit. Stiff vibrations are the harmonic ones above 1300 cm⁻¹, of the atoms around the reacting bonds alone. A slab's gap and edges are those of the whole thin slab at its k-points, surface states and underside included, so they aren't the material's own. Those points omit Γ, so they can overstate even the slab's gap, and serve only to compare states. Where a molecule has no bound empty level, its LUMO is a state of its box. The dipole is the whole cell's, and is positive where its positive end is on top.", "in_order": [{"state": "the surface before the step", "is": "a minimum", "lengths_Å": {"In10–C98": 2.16}, "stiff_vibrations_per_cm": [1443, 1467, 3028, 3124, 3131, 3435], "bonded_neighbours_Å": {"In10": "N12 2.10, N24 2.22, N7 2.28, C98 2.16", "C98": "H101 1.09, H99 1.09, H100 1.09, In10 2.16"}, "bader_charges_e": {"In10": 1.46, "C98": -0.38}, "gap_eV": {"r²SCAN+rVV10": 1.26, "HSE06-D3(BJ)": 1.91}, "band_edges_from_the_vacuum_eV": {"r²SCAN+rVV10": {"highest_filled": -5.24, "lowest_empty": -3.98}, "HSE06-D3(BJ)": {"highest_filled": -5.62, "lowest_empty": -3.7}}, "dipole_e_Å": 0.45}, {"state": "the arriving gas", "is": "a molecule of H₂", "lengths_Å": {"H102–H103": 0.74}, "stiff_vibrations_per_cm": [4431], "bonded_neighbours_Å": {"H102": "H103 0.74", "H103": "H102 0.74"}, "bader_charges_e": {"H102": 0.0, "H103": 0.0}, "homo_lumo_gap_eV": {"r²SCAN+rVV10": 10.91, "HSE06-D3(BJ)": 11.48}}, {"state": "the path's start", "is": "a minimum", "energy_eV": -0.14, "lengths_Å": {"H103–C98": 3.17, "H102–H103": 0.75, "In10–C98": 2.16, "H102–In10": 3.59}, "stiff_vibrations_per_cm": [1442, 1469, 3028, 3120, 3132, 3435, 4249], "bonded_neighbours_Å": {"In10": "N12 2.11, N24 2.22, N7 2.28, C98 2.16", "C98": "H101 1.09, H100 1.09, H99 1.09, In10 2.16", "H102": "H103 0.75", "H103": "H102 0.75"}, "bader_charges_e": {"In10": 1.47, "C98": -0.38, "H102": -0.01, "H103": 0.01, "sum over the atoms from the gas": 0.0}, "gap_eV": {"r²SCAN+rVV10": 1.3, "HSE06-D3(BJ)": 1.95}, "dipole_e_Å": 0.5}, {"state": "the saddle", "is": "a saddle", "energy_eV": 1.03, "lengths_Å": {"H103–C98": 1.49, "H102–H103": 1.0, "In10–C98": 2.35, "H102–In10": 3.22}, "angles_deg": {"H102–H103–C98": 160, "In10–C98–H103": 76}, "imaginary_wavenumber_per_cm": 1092, "stiff_vibrations_per_cm": [1336, 1437, 1486, 1557, 2886, 3042, 3138, 3429], "bonded_neighbours_Å": {"In10": "N12 2.07, N24 2.15, N7 2.23, C98 2.35", "C98": "H100 1.09, H99 1.09, H101 1.11, In10 2.35", "H102": "H103 1.00, In14 1.98", "H103": "H102 1.00"}, "bader_charges_e": {"In10": 1.54, "C98": -0.43, "H102": -0.34, "H103": 0.24}, "gap_eV": {"r²SCAN+rVV10": 1.34, "HSE06-D3(BJ)": 1.98}, "dipole_e_Å": 0.62, "other_bonds_since_the_reactants": "In14–H102 formed"}, {"state": "the path's end", "is": "a minimum", "energy_eV": -0.29, "lengths_Å": {"H103–C98": 1.09, "H102–H103": 2.84, "In10–C98": 2.81, "H102–In10": 4.21}, "bonded_neighbours_Å": {"In10": "N12 2.04, N24 2.10, N7 2.16", "C98": "H99 1.09, H103 1.09, H100 1.09, H101 1.10", "H102": "In14 1.74", "H103": "C98 1.09"}, "bader_charges_e": {"In10": 1.51, "C98": -0.11, "H102": -0.36, "H103": 0.07}, "gap_eV": {"r²SCAN+rVV10": 1.12, "HSE06-D3(BJ)": 1.72}, "dipole_e_Å": 0.56, "other_bonds_since_the_reactants": "In14–H102 formed"}, {"state": "the surface after the step", "is": "a minimum", "lengths_Å": {"H102–In10": 4.22}, "stiff_vibrations_per_cm": [1741, 3448], "bonded_neighbours_Å": {"In10": "N12 2.04, N24 2.09, N7 2.16", "H102": "In14 1.73"}, "bader_charges_e": {"In10": 1.45, "H102": -0.36}, "gap_eV": {"r²SCAN+rVV10": 1.06, "HSE06-D3(BJ)": 1.66}, "band_edges_from_the_vacuum_eV": {"r²SCAN+rVV10": {"highest_filled": -5.13, "lowest_empty": -4.07}, "HSE06-D3(BJ)": {"highest_filled": -5.45, "lowest_empty": -3.8}}, "dipole_e_Å": 0.41, "other_bonds_since_the_reactants": "In14–H102 formed"}, {"state": "the leaving gas", "is": "a molecule of CH₄", "lengths_Å": {"H103–C98": 1.09}, "bonded_neighbours_Å": {"C98": "H101 1.09, H103 1.09, H99 1.09, H100 1.09", "H103": "C98 1.09"}, "bader_charges_e": {"C98": 0.02, "H103": -0.01}, "homo_lumo_gap_eV": {"r²SCAN+rVV10": 9.74, "HSE06-D3(BJ)": 10.18}}]}, "structures": {"about": "Positions in Å of the reacting groups and the atoms that hold them, with the vacuum along +z. The slab is periodic in its plane, so two bonded atoms may be printed a cell apart. The minima and saddles are r²SCAN+rVV10's.", "the path's start": "N7 5.14 5.05 14.48; In10 7.28 5.79 14.74; N12 7.16 7.89 14.52; In14 11.40 8.73 14.34; N24 8.12 5.07 12.82; C98 8.10 4.91 16.54; H99 9.19 4.92 16.44; H100 7.81 5.49 17.41; H101 7.75 3.88 16.63; H102 9.83 7.80 16.28; H103 10.27 7.19 16.17", "the saddle": "N7 5.26 5.07 14.51; In10 7.30 5.95 14.56; N12 7.12 8.02 14.48; In14 11.16 8.57 14.56; N24 8.14 5.06 12.79; C98 8.68 5.53 16.41; H99 9.71 5.18 16.43; H100 8.38 6.02 17.34; H101 8.11 4.58 16.34; H102 9.90 7.51 15.66; H103 9.30 6.73 15.79", "the path's end": "N7 5.12 5.01 14.48; In10 7.07 5.92 14.34; N12 7.12 7.95 14.54; In14 11.18 8.63 14.75; N24 8.14 5.03 12.77; C98 8.39 5.00 16.65; H99 8.75 4.62 17.61; H100 7.74 5.85 16.87; H101 7.86 4.17 16.17; H102 10.32 7.94 16.09; H103 9.26 5.31 16.06"}, "run_times": ["relaxations with the learned potential PET-MAD and D3(BJ) (101 atoms): 31 s on 8 vCPUs (Intel Xeon).", "search for the step's paths with the learned potential PET-MAD and D3(BJ), 2 runs (103 atoms): 609 to 1,084 s each on 16 vCPUs (AMD EPYC, Intel Xeon).", "r²SCAN+rVV10 relaxation in our DFT code, with the learned potential PET-MAD choosing the steps, 8 runs (98 to 103 atoms): 46 to 253 s each on 16 vCPUs (AMD EPYC, Intel Xeon).", "r²SCAN+rVV10 single point in our DFT code, with a search for lower electronic states, 11 runs (98 to 103 atoms): 87 to 429 s each on 16 vCPUs (AMD EPYC, AMD EPYC 9755, Intel Xeon).", "r²SCAN+rVV10 relaxation of a molecule in our DFT code, with the learned potential PET-MAD choosing the steps, 2 runs (2 to 5 atoms): 15 to 23 s each on 8 vCPUs (AMD EPYC).", "r²SCAN+rVV10 single point of a molecule in our DFT code, with a search for lower electronic states, 2 runs (2 to 5 atoms): 18 to 60 s each on 8 vCPUs (AMD EPYC, Intel Xeon).", "r²SCAN+rVV10 search for saddles and their ends in our DFT code, with the learned potential PET-MAD choosing the steps (103 atoms): 1,057 s on 16 vCPUs (AMD EPYC).", "search for the lowest product with the learned potential PET-MAD and D3(BJ), 2 runs (103 atoms): 106 to 197 s each on 16 vCPUs (AMD EPYC, Intel Xeon).", "rev-vdW-DF2 single point in our DFT code, with a search for lower electronic states, 2 runs (98 to 101 atoms): 129 to 413 s each on 16 vCPUs (AMD EPYC, Intel Xeon).", "RPBE single point in our DFT code, with a search for lower electronic states, 2 runs (98 to 101 atoms): 82 to 89 s each on 16 vCPUs (AMD EPYC).", "HSE06-D3(BJ) single point in our DFT code, with a search for lower electronic states (98 atoms): 21 s on one H100.", "ωB97M-V single point in our DFT code, with a search for lower electronic states (98 atoms): 56 s on one H100.", "rev-vdW-DF2 single point of a molecule in our DFT code, with a search for lower electronic states, 2 runs (2 to 5 atoms): 9 to 10 s each on 8 vCPUs (AMD EPYC).", "RPBE single point of a molecule in our DFT code, with a search for lower electronic states, 2 runs (2 to 5 atoms): 5 to 6 s each on 8 vCPUs (AMD EPYC).", "HSE06-D3(BJ) single point of a molecule in our DFT code, with a search for lower electronic states, 2 runs (2 to 5 atoms): 9 to 10 s each on 8 vCPUs (AMD EPYC).", "HSE06-D3(BJ) single point in our DFT code, with a search for lower electronic states (101 atoms): 606 s on 16 vCPUs (AMD EPYC).", "rev-vdW-DF2 single points on 4 structures in our DFT code, with a search for lower electronic states (103 atoms): 775 s on 16 vCPUs (Intel Xeon).", "RPBE single points on 4 structures in our DFT code, with a search for lower electronic states (103 atoms): 1,808 s on 16 vCPUs (Intel Xeon).", "HSE06-D3(BJ) single points on 4 structures in our DFT code, with a search for lower electronic states (103 atoms): 2,973 s on 16 vCPUs (AMD EPYC).", "r²SCAN+rVV10 force constants by finite differences in our DFT code, 5 runs (98 to 103 atoms): 547 to 1,264 s each on 16 vCPUs (AMD EPYC).", "r²SCAN+rVV10 force constants by finite differences in our DFT code, 2 runs (2 to 5 atoms): 22 to 43 s each on 8 vCPUs (AMD EPYC)."]}